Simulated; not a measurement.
{"formula": "Ag2MgSnS4", "space_group": "I-4", "property": "point defect", "of": {"defect": "Al on Sn's site"}, "method": {"name": "HSE06 supercell at one k-point, with the atoms held where r²SCAN left them after a search in PBEsol, and corrected for its size", "program": "VASP 6.6.1, with our DFT code for the band gap and the permittivities, and pydefect 0.10.1 for the correction", "known_error": "Only two deep acceptors' levels were checked, which were 0.06 and 0.13 eV deeper than measured."}, "notes": ["VASP then ran HSE06 on three of the defect's structures and on the perfect cell, with the atoms held. Those are the states that were stable in r²SCAN or might become so, and the hybrid hasn't tested any other charge. The valence-band top is the perfect cell's highest level, moved by r²SCAN's step from its k-point to the true top, and the gap of 1.9 eV is HSE06's by our DFT code. These values leave out spin–orbit coupling, which hardly changes the ground state's gap.", "Only the nearest neighbours are listed, so longer bonds may be left out.", "The remaining notes are on the crystal's structure and ground state.", "r²SCAN puts Cu's and Ag's filled d levels too high, so such a compound's gap is typically 0.6 to 1.1 eV too narrow, and can close."], "caution": "Some of these results are doubtful; see the notes after them.", "structure": {"cell": {"a": 5.84, "c": 11.214}, "sites": [["Ag", "2a", 0, 0, 0], ["Ag", "2c", 0, 0.5, 0.25], ["Mg", "2b", 0, 0, 0.5], ["Sn", "2d", 0, 0.5, 0.75], ["S", "8g", 0.2306, 0.254, 0.6254]], "relaxed_in": "r²SCAN", "starting_structure": "a calculated one from the Alexandria database"}, "values": {"host_band_gap_eV": 1.93, "stable_charges": [0, -1], "transition_levels": [{"charges": "0/-1", "above_valence_band_eV": null, "below_conduction_band_eV": null}]}, "ground_state": {"method": "r²SCAN", "program": "our DFT code", "energy_above_hull_meV_per_atom": 5, "magnetic_order": "none"}, "notes_on_the_results": {"notes": ["Charges from +3 to −1 were calculated, in a supercell of 48 atoms whose images lie 10.8 Å apart. There, at one mean-value k-point, away from Γ, VASP relaxed 15 defect structures with PBEsol, and then, with r²SCAN, the best at each charge that the defect held. A relaxation stops, often at its first step in the second functional, once it is predicted to gain under 4 meV more in the first or 8 meV in the second, and that gain is counted. One that runs out of steps may have up to 50 meV left. The size correction (after Kumagai and Oba) uses a static permittivity of 8.4.", "A carrier is widely spread in the hybrid. In so small a cell its exchange with itself and the size correction then make its level too deep, so that isn't settled. In our tests such acceptors came out 0.15 to 0.35 eV deeper than measured.", "As the Fermi level rises through the gap, the defect's charge goes from 0 to −1. (0/−1) isn't settled, and came out 0.22 eV above the valence-band top and 1.71 eV below the conduction-band bottom. No positive state was found to be stable in the gap (though the crossing (+1/0) lies only 0.07 eV inside the valence band).", "Counting from the valence-band top, the study from r²SCAN's energies, in the same gap, has (0/−1) at 0.09 eV.", "At a charge of −1, it has 4 S at 2.26 Å, where Sn had 4 S at 2.41 Å. At a charge of 0, with one unpaired electron and 49% of the atoms' spin on four S and four Ag, it has 4 S at 2.27 Å, where Sn had 4 S at 2.41 Å.", "At a charge of 0 a carrier has a wide orbital, which in so small a cell gains up to 0.11 eV too much by exchange with itself, so it may be bound that much less."]}, "run_times": {"this_property": ["Our DFT code, r²SCAN single point (8 atoms, 4×4×4 k-mesh): 9 s on 4 vCPUs (Intel Xeon).", "Our DFT code, HSE06 single point (8 atoms, 75 k-points): 37 s on 16 vCPUs (AMD EPYC).", "Our DFT code, r²SCAN single point with band energies (8 atoms, 5×5×5 k-mesh, bands at 4 k-points): 8 s on 4 vCPUs (AMD EPYC).", "Our DFT code, r²SCAN DFPT Γ-point phonons, permittivity and Born charges with their ground state (8 atoms, 128 k-points, further k-points of its own for the field's response): 54 s on 16 vCPUs (AMD EPYC).", "pydefect, finite-size charge corrections, 20 runs: 2 to 4 s each on 4 vCPUs, summing to 55 s.", "Its runs, timed or not, include those on the perfect crystal, and the semilocal search for the defect's structures."]}}